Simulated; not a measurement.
{"series": "Responses to fields and strains: Al0.67Sc0.33N with 1 X on cation sites and 1 Si on cation sites, in a cell of 48 formula units, stress-free", "what_changes": "the element X", "about": "These values are gathered from the members' own records, and the series may have further members that aren't given here. A pair of members is compared in the methods that have both. The methods disagree on it if two put it in opposite orders, each by more than any stated margin, and it's otherwise too close to tell if one is within that margin. Signs are counted likewise. A percentage is null where the mean size is within the margin. Agreement between methods doesn't show that they're right.", "quantities": [{"quantity": "the wurtzite phase's static permittivity along c", "methods_and_checks": ["DFT, for one domain at 0 K, from structures that the learned potential PET-MAD proposed. Each functional has its own relaxations. Against measurements, the static permittivity of stress-free cells in r²SCAN+rVV10 had errors of −35 to +15% (9 values) in AlN and its alloys."], "members": [{"member": "Mg", "r²SCAN+rVV10": 12.93, "r²SCAN": 12.89, "PBEsol": 13.91, "LDA": 13.78, "HSE06": 12.76}, {"member": "Ca", "r²SCAN+rVV10": 13.03, "r²SCAN": 13.02, "PBEsol": 13.98, "LDA": 13.81, "HSE06": 12.85}, {"member": "Zn", "r²SCAN+rVV10": 13.22, "r²SCAN": 13.16, "PBEsol": 14.22, "LDA": 14.08, "HSE06": 13.02}], "agreement": {"margin": 0.05, "all methods": {"on_each_member's_sign": {"agree": 3, "disagree": 0}, "on_each_pair's_order": {"agree": 2, "disagree": 0, "too_close_to_tell": 1}}, "r²SCAN against r²SCAN+rVV10": {"on_each_member's_sign": {"agree": 3, "disagree": 0}, "on_each_pair's_order": {"agree": 3, "disagree": 0}, "mean_difference": -0.0367, "mean_absolute_difference_as_percent_of_the_mean_size": 0.3, "mean_absolute_difference_in_changes_between_members_as_percent_of_their_mean_size": 17.2}, "PBEsol against r²SCAN+rVV10": {"on_each_member's_sign": {"agree": 3, "disagree": 0}, "on_each_pair's_order": {"agree": 3, "disagree": 0}, "mean_difference": 0.977, "mean_absolute_difference_as_percent_of_the_mean_size": 7.5, "mean_absolute_difference_in_changes_between_members_as_percent_of_their_mean_size": 17.2}, "LDA against r²SCAN+rVV10": {"on_each_member's_sign": {"agree": 3, "disagree": 0}, "on_each_pair's_order": {"agree": 2, "disagree": 0, "too_close_to_tell": 1}, "mean_difference": 0.83, "mean_absolute_difference_as_percent_of_the_mean_size": 6.4, "mean_absolute_difference_in_changes_between_members_as_percent_of_their_mean_size": 27.6}, "HSE06 against r²SCAN+rVV10": {"on_each_member's_sign": {"agree": 3, "disagree": 0}, "on_each_pair's_order": {"agree": 3, "disagree": 0}, "mean_difference": -0.183, "mean_absolute_difference_as_percent_of_the_mean_size": 1.4, "mean_absolute_difference_in_changes_between_members_as_percent_of_their_mean_size": 10.3}}}, {"quantity": "the wurtzite phase's e33, in C/m²", "methods_and_checks": ["DFT, for one domain at 0 K, from structures that the learned potential PET-MAD proposed. Each functional has its own relaxations. Against measurements, the constants e of stress-free cells in r²SCAN+rVV10 had errors of −13 to +24% (14 values) in AlN and its alloys."], "members": [{"member": "Mg", "r²SCAN+rVV10": 2.51, "r²SCAN": 2.4, "PBEsol": 2.67, "LDA": 2.84, "HSE06": 2.51}, {"member": "Ca", "r²SCAN+rVV10": 2.52, "r²SCAN": 2.43, "PBEsol": 2.65, "LDA": 2.8, "HSE06": 2.52}, {"member": "Zn", "r²SCAN+rVV10": 2.54, "r²SCAN": 2.42, "PBEsol": 2.69, "LDA": 2.87, "HSE06": 2.54}], "agreement": {"margin": 0.015, "all methods": {"on_each_member's_sign": {"agree": 3, "disagree": 0}, "on_each_pair's_order": {"agree": 1, "disagree": 1, "too_close_to_tell": 1}}, "r²SCAN against r²SCAN+rVV10": {"on_each_member's_sign": {"agree": 3, "disagree": 0}, "on_each_pair's_order": {"agree": 1, "disagree": 0, "too_close_to_tell": 2}, "mean_difference": -0.107, "mean_absolute_difference_as_percent_of_the_mean_size": 4.2, "mean_absolute_difference_in_changes_between_members_as_percent_of_their_mean_size": 100.0}, "PBEsol against r²SCAN+rVV10": {"on_each_member's_sign": {"agree": 3, "disagree": 0}, "on_each_pair's_order": {"agree": 2, "disagree": 0, "too_close_to_tell": 1}, "mean_difference": 0.147, "mean_absolute_difference_as_percent_of_the_mean_size": 5.8, "mean_absolute_difference_in_changes_between_members_as_percent_of_their_mean_size": 100.0}, "LDA against r²SCAN+rVV10": {"on_each_member's_sign": {"agree": 3, "disagree": 0}, "on_each_pair's_order": {"agree": 2, "disagree": 0, "too_close_to_tell": 1}, "mean_difference": 0.313, "mean_absolute_difference_as_percent_of_the_mean_size": 12.4, "mean_absolute_difference_in_changes_between_members_as_percent_of_their_mean_size": 166.7}, "HSE06 against r²SCAN+rVV10": {"on_each_member's_sign": {"agree": 3, "disagree": 0}, "on_each_pair's_order": {"agree": 2, "disagree": 0, "too_close_to_tell": 1}, "mean_difference": 0.0, "mean_absolute_difference_as_percent_of_the_mean_size": 0.0, "mean_absolute_difference_in_changes_between_members_as_percent_of_their_mean_size": 0.0}}}, {"quantity": "the wurtzite phase's d33 with its plane clamped, in pm/V", "methods_and_checks": ["DFT, for one domain at 0 K, from structures that the learned potential PET-MAD proposed. Each functional has its own relaxations. Against measurements, the constants d of stress-free cells in r²SCAN+rVV10 had errors of −22 to +28% (9 values) in AlN and its alloys."], "members": [{"member": "Mg", "r²SCAN+rVV10": 12.05, "r²SCAN": 11.29, "PBEsol": 14.42, "LDA": 15.27, "HSE06": 12.09}, {"member": "Ca", "r²SCAN+rVV10": 12.17, "r²SCAN": 11.56, "PBEsol": 14.28, "LDA": 14.9, "HSE06": 12.22}, {"member": "Zn", "r²SCAN+rVV10": 12.08, "r²SCAN": 11.32, "PBEsol": 14.4, "LDA": 15.17, "HSE06": 12.13}], "agreement": {"margin": 0.05, "all methods": {"on_each_member's_sign": {"agree": 3, "disagree": 0}, "on_each_pair's_order": {"agree": 0, "disagree": 2, "too_close_to_tell": 1}}, "r²SCAN against r²SCAN+rVV10": {"on_each_member's_sign": {"agree": 3, "disagree": 0}, "on_each_pair's_order": {"agree": 2, "disagree": 0, "too_close_to_tell": 1}, "mean_difference": -0.71, "mean_absolute_difference_as_percent_of_the_mean_size": 5.9, "mean_absolute_difference_in_changes_between_members_as_percent_of_their_mean_size": 125.0}, "PBEsol against r²SCAN+rVV10": {"on_each_member's_sign": {"agree": 3, "disagree": 0}, "on_each_pair's_order": {"agree": 0, "disagree": 2, "too_close_to_tell": 1}, "mean_difference": 2.27, "mean_absolute_difference_as_percent_of_the_mean_size": 18.7, "mean_absolute_difference_in_changes_between_members_as_percent_of_their_mean_size": 216.7}, "LDA against r²SCAN+rVV10": {"on_each_member's_sign": {"agree": 3, "disagree": 0}, "on_each_pair's_order": {"agree": 0, "disagree": 2, "too_close_to_tell": 1}, "mean_difference": 3.01, "mean_absolute_difference_as_percent_of_the_mean_size": 24.9, "mean_absolute_difference_in_changes_between_members_as_percent_of_their_mean_size": 408.3}, "HSE06 against r²SCAN+rVV10": {"on_each_member's_sign": {"agree": 3, "disagree": 0}, "on_each_pair's_order": {"agree": 2, "disagree": 0, "too_close_to_tell": 1}, "mean_difference": 0.0467, "mean_absolute_difference_as_percent_of_the_mean_size": 0.4, "mean_absolute_difference_in_changes_between_members_as_percent_of_their_mean_size": 8.3}}}, {"quantity": "the wurtzite phase's thickness coupling kt², in %", "methods_and_checks": ["DFT, for one domain at 0 K, from structures that the learned potential PET-MAD proposed. Each functional has its own relaxations. Against measurements, the coupling of stress-free cells in r²SCAN+rVV10 had errors of −4 to +94% (7 values) in AlN and its alloys."], "members": [{"member": "Mg", "r²SCAN+rVV10": 20.9, "r²SCAN": 19.2, "PBEsol": 23.8, "LDA": 26.2, "HSE06": 21.2}, {"member": "Ca", "r²SCAN+rVV10": 21.0, "r²SCAN": 19.6, "PBEsol": 23.4, "LDA": 25.5, "HSE06": 21.3}, {"member": "Zn", "r²SCAN+rVV10": 20.8, "r²SCAN": 19.1, "PBEsol": 23.6, "LDA": 25.9, "HSE06": 21.1}], "agreement": {"margin": 0.15, "all methods": {"on_each_member's_sign": {"agree": 3, "disagree": 0}, "on_each_pair's_order": {"agree": 0, "disagree": 2, "too_close_to_tell": 1}}, "r²SCAN against r²SCAN+rVV10": {"on_each_member's_sign": {"agree": 3, "disagree": 0}, "on_each_pair's_order": {"agree": 1, "disagree": 0, "too_close_to_tell": 2}, "mean_difference": -1.6, "mean_absolute_difference_as_percent_of_the_mean_size": 7.7, "mean_absolute_difference_in_changes_between_members_as_percent_of_their_mean_size": null}, "PBEsol against r²SCAN+rVV10": {"on_each_member's_sign": {"agree": 3, "disagree": 0}, "on_each_pair's_order": {"agree": 0, "disagree": 1, "too_close_to_tell": 2}, "mean_difference": 2.7, "mean_absolute_difference_as_percent_of_the_mean_size": 12.9, "mean_absolute_difference_in_changes_between_members_as_percent_of_their_mean_size": null}, "LDA against r²SCAN+rVV10": {"on_each_member's_sign": {"agree": 3, "disagree": 0}, "on_each_pair's_order": {"agree": 0, "disagree": 1, "too_close_to_tell": 2}, "mean_difference": 4.97, "mean_absolute_difference_as_percent_of_the_mean_size": 23.8, "mean_absolute_difference_in_changes_between_members_as_percent_of_their_mean_size": null}, "HSE06 against r²SCAN+rVV10": {"on_each_member's_sign": {"agree": 3, "disagree": 0}, "on_each_pair's_order": {"agree": 1, "disagree": 0, "too_close_to_tell": 2}, "mean_difference": 0.3, "mean_absolute_difference_as_percent_of_the_mean_size": 1.4, "mean_absolute_difference_in_changes_between_members_as_percent_of_their_mean_size": null}}}, {"quantity": "the wurtzite phase's C33, in GPa", "methods_and_checks": ["DFT, for one domain at 0 K, from structures that the learned potential PET-MAD proposed. Each functional has its own relaxations. Against measurements, the stiffness of stress-free cells in r²SCAN+rVV10 had errors of −16 to +14% (19 values) in AlN and its alloys."], "members": [{"member": "Mg", "r²SCAN+rVV10": 208.0, "r²SCAN": 212.0, "PBEsol": 185.0, "LDA": 186.0, "HSE06": 208.0}, {"member": "Ca", "r²SCAN+rVV10": 207.0, "r²SCAN": 210.0, "PBEsol": 185.0, "LDA": 188.0, "HSE06": 206.0}, {"member": "Zn", "r²SCAN+rVV10": 210.0, "r²SCAN": 214.0, "PBEsol": 187.0, "LDA": 189.0, "HSE06": 209.0}], "agreement": {"margin": 1.5, "all methods": {"on_each_member's_sign": {"agree": 3, "disagree": 0}, "on_each_pair's_order": {"agree": 0, "disagree": 1, "too_close_to_tell": 2}}, "r²SCAN against r²SCAN+rVV10": {"on_each_member's_sign": {"agree": 3, "disagree": 0}, "on_each_pair's_order": {"agree": 2, "disagree": 0, "too_close_to_tell": 1}, "mean_difference": 3.67, "mean_absolute_difference_as_percent_of_the_mean_size": 1.8, "mean_absolute_difference_in_changes_between_members_as_percent_of_their_mean_size": 33.3}, "PBEsol against r²SCAN+rVV10": {"on_each_member's_sign": {"agree": 3, "disagree": 0}, "on_each_pair's_order": {"agree": 2, "disagree": 0, "too_close_to_tell": 1}, "mean_difference": -22.7, "mean_absolute_difference_as_percent_of_the_mean_size": 10.9, "mean_absolute_difference_in_changes_between_members_as_percent_of_their_mean_size": 33.3}, "LDA against r²SCAN+rVV10": {"on_each_member's_sign": {"agree": 3, "disagree": 0}, "on_each_pair's_order": {"agree": 1, "disagree": 0, "too_close_to_tell": 2}, "mean_difference": -20.7, "mean_absolute_difference_as_percent_of_the_mean_size": 9.9, "mean_absolute_difference_in_changes_between_members_as_percent_of_their_mean_size": 100.0}, "HSE06 against r²SCAN+rVV10": {"on_each_member's_sign": {"agree": 3, "disagree": 0}, "on_each_pair's_order": {"agree": 1, "disagree": 0, "too_close_to_tell": 2}, "mean_difference": -0.667, "mean_absolute_difference_as_percent_of_the_mean_size": 0.3, "mean_absolute_difference_in_changes_between_members_as_percent_of_their_mean_size": 33.3}}}]}